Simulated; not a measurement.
{"material": "amorphous SiO₂/largely crystalline HfO₂ with an oxide layer of 50% Ce and 50% Po", "family": "dipole layers between amorphous silica and largely crystalline hafnia", "design": {"dopant": "Ce", "codopant": "Po", "share": 50}, "added_cations_1e14_per_cm2": {"Ce": 3.63, "Po": 3.63}, "method": "Learned potentials made this structure. NEP89 quenched the two films, and PET-MAD relaxed them, and then, with every mass set to 25 u, melted the middle of the stack at 5000 K, held it at 3200 K for 4.5 ps, cooled it to 1400 K in 9 ps and then to 100 K, and relaxed it. r²SCAN at 500 eV (PAW, Γ point, dipole correction) then relaxed it for up to 12 steps, towards 0.12 eV/Å. Atoms tagged 0 stayed where the potentials put them, and those tagged 2 moved as one body. The undoped stacks' and crystalline oxides' values were calculated beforehand in the DFT code, with the same PAW files. A threshold shift is the vacuum step of a blank, which is the same stack with a layer of HfO₂, less this stack's.", "check_against_measurements": "This method missed its check: for six elements, differences between mean shifts were 0.32 V off, where 0.25 was allowed and predicting no change gives 0.44. That supports a large change's direction, and not its size. The other quantities are unchecked. No measured shift was compared for Ce. No measured shift was compared for Po.", "limits": "There is no silicon channel, gate metal or fixed charge, and the layer was put at the interface by hand. The potentials have no explicit long-range electrostatics. PET-MAD's energies favour large dipoles more than r²SCAN's do, so it probably exaggerates differences between layers. The slab's free faces can set its gap. The melt's height is fixed by an assumed volume for each oxide, which the added thickness mostly repeats.", "note": "This is one small glass. Its step scatters from glass to glass by 0.6 to 1.2 V, depending on the layer, so only the mean of many is a prediction. A state's shares are as the DFT code divides it among the atoms, and another division would give other shares.", "zero_of_the_shifts": "The blank only adds HfO₂ to HfO₂, which should shift nothing, yet its vacuum step lies 0.26 ± 0.05 V from that of the stack with no layer, for an unknown cause. So the zero of these shifts is unsure by about that much, and those from the blank were mostly more negative than the measured ones.", "threshold_shift_of_all_cells_V": {"mean": -0.741, "standard_error": 0.06, "cells": 122, "mean_from_the_stack_with_no_layer": -0.474}, "r2SCAN": {"vacuum_step_hafnia_less_silica_eV": -0.112, "slab_gap_eV": 1.434, "highest_filled_state_shares": {"O": 0.93, "Si": 0.0, "Hf": 0.04, "Ce": 0.03, "Po": 0.0}, "lowest_empty_state_shares": {"O": 0.05, "Si": 0.0, "Hf": 0.0, "Ce": 0.95, "Po": 0.0}, "threshold_shift_V": -0.856, "largest_force_left_eV_per_angstrom": 0.035, "dopants": {"Ce": {"effective_coordination_number": 5.69, "oxygen_bond_angstrom": 2.275, "share_of_its_oxygens_on_Si": 0.17, "share_of_its_oxygens_on_Hf": 0.65}, "Po": {"effective_coordination_number": 3.64, "oxygen_bond_angstrom": 2.057, "share_of_its_oxygens_on_Si": 0.43, "share_of_its_oxygens_on_Hf": 0.29}}, "Si_O_Si_bridges": 43, "oxygens_on_one_Si": 10, "O_O_bonds": 0}, "structure_from_the_learned_potentials": {"cell_angstrom": [10.5, 10.5, 30.0], "elements": "O O O Si O O Si O O Si Si Si O O Si Si O Si O Si O Si Si Si O O Si O Si O O O Si Si O O Si O O Si O O Si O O O O O O O O O O Si O Si Si O O Si O O O O O O O O Si O O O O Hf Hf O O O O O O O O Hf Hf O O Hf O O O Hf O O O O Hf Hf O O O O Hf O Hf O O O Hf O Hf Hf O O O O O Hf Hf Hf O O O Hf Hf O O Hf O Hf O O O Hf O Hf O O O O Hf O Hf O O O O O O O Ce O Ce Ce Ce O Po Po O O O O O O O Po O Po", "tags": "011011110011110001000010000011011101011110111101000011001110011110001010212112212221211212111111112222111222212212111221122122111222221121122211111111111111111111111111", "positions_angstrom": [[9.99, 1.163, 5.627], [6.875, 1.308, 11.072], [4.607, 1.454, 17.127], [6.334, 0.602, 7.416], [10.216, 8.295, 9.601], [9.333, 6.358, 14.429], [0.326, 4.527, 11.615], [1.964, 6.424, 15.348], [8.33, 4.993, 8.119], [7.31, 4.896, 9.383], [0.178, 1.988, 9.578], [4.602, 8.582, 10.221], [8.354, 9.577, 10.937], [0.311, 3.289, 10.531], [10.016, 8.405, 8.007], [2.273, 7.023, 7.237], [2.165, 5.665, 6.338], [8.95, 6.529, 12.889], [5.89, 4.426, 8.703], [10.462, 2.546, 6.416], [2.137, 4.033, 8.408], [7.879, 7.685, 6.193], [6.202, 6.353, 11.554], [8.198, 4.75, 6.502], [9.816, 9.944, 7.506], [5.176, 10.099, 6.864], [4.969, 8.501, 7.086], [7.59, 0.715, 6.398], [8.142, 2.323, 11.048], [7.075, 6.252, 10.188], [8.616, 7.689, 7.631], [1.884, 1.658, 14.358], [4.041, 4.489, 12.135], [9.838, 8.877, 11.057], [2.608, 6.528, 8.762], [9.421, 5.3, 11.925], [9.007, 10.452, 6.181], [3.857, 2.982, 12.719], [3.515, 4.585, 10.598], [7.043, 10.364, 10.368], [5.919, 8.916, 17.103], [3.49, 7.952, 6.642], [6.085, 7.527, 16.296], [9.701, 7.836, 12.265], [9.25, 1.449, 10.179], [0.877, 3.902, 13.0], [8.546, 9.016, 5.43], [2.805, 0.68, 12.102], [6.987, 0.029, 8.781], [0.841, 7.789, 7.286], [8.214, 6.169, 5.659], [1.482, 3.083, 6.055], [4.882, 7.275, 11.191], [3.201, 1.632, 13.359], [6.249, 7.796, 6.348], [5.566, 3.624, 7.304], [2.353, 5.157, 9.615], [7.307, 6.856, 12.651], [1.449, 0.967, 9.807], [2.477, 4.132, 6.823], [10.492, 2.224, 7.998], [4.984, 8.957, 13.781], [5.703, 9.602, 10.834], [3.105, 9.268, 10.354], [5.621, 4.92, 12.055], [5.664, 2.043, 7.616], [4.088, 3.887, 6.676], [4.992, 8.235, 8.675], [2.034, 10.402, 10.909], [6.736, 4.058, 6.255], [1.193, 5.568, 10.687], [9.41, 3.754, 6.072], [3.484, 0.5, 22.557], [8.896, 0.485, 20.369], [2.071, 5.756, 23.042], [7.736, 4.093, 18.974], [4.919, 5.74, 20.683], [8.692, 2.258, 24.521], [8.694, 9.254, 24.522], [7.612, 5.778, 20.912], [0.956, 0.507, 22.756], [6.207, 4.008, 22.757], [0.634, 9.258, 24.568], [6.411, 5.779, 19.19], [9.988, 0.506, 24.149], [10.076, 2.153, 20.673], [2.317, 5.852, 20.787], [2.072, 9.256, 23.042], [3.212, 3.441, 15.718], [8.693, 5.758, 24.524], [10.156, 5.829, 20.653], [9.02, 4.024, 20.489], [4.856, 1.866, 20.037], [10.148, 9.357, 20.203], [10.059, 0.794, 18.521], [0.648, 9.76, 11.507], [6.371, 9.077, 19.063], [2.656, 1.099, 16.377], [8.735, 7.501, 22.564], [3.442, 9.254, 24.515], [8.736, 0.502, 22.565], [0.633, 2.258, 24.569], [0.876, 9.237, 18.335], [7.732, 7.541, 18.982], [1.004, 5.747, 19.088], [6.208, 0.509, 22.756], [3.482, 4.004, 22.558], [0.954, 4.006, 22.754], [4.735, 7.506, 24.143], [7.261, 2.269, 17.004], [7.324, 9.258, 23.049], [2.07, 2.258, 23.041], [6.835, 0.547, 15.193], [5.881, 2.257, 24.57], [7.386, 0.42, 18.894], [10.266, 7.372, 18.641], [7.542, 2.281, 20.82], [4.735, 0.506, 24.142], [9.988, 4.006, 24.148], [0.987, 2.31, 19.134], [5.309, 4.093, 18.653], [0.957, 7.506, 22.755], [6.209, 7.508, 22.758], [6.52, 2.417, 18.976], [4.735, 4.006, 24.142], [5.882, 5.756, 24.57], [9.379, 0.135, 14.474], [3.598, 7.549, 20.335], [2.278, 2.218, 20.864], [7.322, 2.258, 23.048], [3.44, 2.255, 24.512], [3.442, 5.758, 24.513], [0.635, 5.756, 24.568], [9.988, 7.506, 24.147], [4.764, 6.84, 15.616], [9.087, 7.591, 20.456], [3.484, 7.502, 22.557], [9.888, 2.678, 15.114], [2.39, 9.212, 20.978], [8.733, 4.005, 22.565], [7.323, 5.757, 23.05], [5.882, 9.259, 24.57], [3.441, 0.437, 20.458], [10.373, 3.988, 19.003], [7.626, 9.245, 20.918], [6.879, 6.293, 17.008], [4.188, 1.024, 14.505], [3.349, 5.511, 13.181], [5.122, 7.369, 18.956], [9.761, 9.155, 16.926], [9.235, 6.982, 16.584], [1.164, 2.224, 17.018], [1.414, 4.184, 15.516], [9.086, 0.839, 16.513], [3.798, 3.987, 20.275], [0.187, 5.507, 16.971], [10.27, 1.72, 13.41], [6.866, 9.483, 13.819], [8.529, 2.586, 12.582], [4.801, 9.462, 20.229], [2.3, 4.054, 18.755], [1.883, 9.838, 16.606], [2.217, 7.63, 18.815], [7.28, 8.025, 15.209], [2.217, 0.501, 18.843], [5.662, 2.249, 15.62], [7.806, 3.697, 10.316], [3.332, 7.298, 14.251]]}, "structure_after_r2SCAN": {"cell_angstrom": [10.5, 10.5, 30.0], "elements": "O O O Si O O Si O O Si Si Si O O Si Si O Si O Si O Si Si Si O O Si O Si O O O Si Si O O Si O O Si O O Si O O O O O O O O O O Si O Si Si O O Si O O O O O O O O Si O O O O Hf Hf O O O O O O O O Hf Hf O O Hf O O O Hf O O O O Hf Hf O O O O Hf O Hf O O O Hf O Hf Hf O O O O O Hf Hf Hf O O O Hf Hf O O Hf O Hf O O O Hf O Hf O O O O Hf O Hf O O O O O O O Ce O Ce Ce Ce O Po Po O O O O O O O Po O Po", "tags": "011011110011110001000010000011011101011110111101000011001110011110001010212112212221211212111111112222111222212212111221122122111222221121122211111111111111111111111111", "positions_angstrom": [[9.99, 1.163, 5.627], [6.903, 1.293, 11.097], [4.736, 1.64, 17.027], [6.334, 0.602, 7.416], [10.236, 8.299, 9.591], [9.303, 6.329, 14.342], [0.315, 4.565, 11.598], [2.094, 6.53, 15.332], [8.33, 4.993, 8.119], [7.31, 4.896, 9.383], [0.187, 2.002, 9.582], [4.603, 8.598, 10.216], [8.374, 9.58, 10.9], [0.345, 3.292, 10.541], [10.016, 8.405, 8.007], [2.273, 7.023, 7.237], [2.165, 5.665, 6.338], [8.916, 6.532, 12.816], [5.89, 4.426, 8.703], [10.462, 2.546, 6.416], [2.137, 4.033, 8.408], [7.879, 7.685, 6.193], [6.191, 6.364, 11.514], [8.198, 4.75, 6.502], [9.816, 9.944, 7.506], [5.176, 10.099, 6.864], [4.969, 8.501, 7.086], [7.59, 0.715, 6.398], [8.154, 2.335, 11.058], [7.059, 6.27, 10.142], [8.616, 7.689, 7.631], [1.863, 1.775, 14.31], [4.029, 4.552, 12.103], [9.854, 8.884, 11.044], [2.608, 6.528, 8.762], [9.382, 5.313, 11.835], [9.007, 10.452, 6.181], [3.833, 3.042, 12.668], [3.506, 4.608, 10.566], [7.06, 10.367, 10.359], [6.021, 9.166, 16.831], [3.49, 7.952, 6.642], [6.158, 7.753, 16.057], [9.699, 7.837, 12.232], [9.263, 1.466, 10.182], [0.877, 4.03, 12.998], [8.546, 9.016, 5.43], [2.78, 0.727, 12.085], [6.987, 0.029, 8.781], [0.841, 7.789, 7.286], [8.214, 6.169, 5.659], [1.482, 3.083, 6.055], [4.871, 7.29, 11.171], [3.167, 1.707, 13.328], [6.249, 7.796, 6.348], [5.566, 3.624, 7.304], [2.337, 5.163, 9.604], [7.293, 6.867, 12.588], [1.452, 0.972, 9.784], [2.477, 4.132, 6.823], [10.492, 2.224, 7.998], [4.957, 9.117, 13.647], [5.719, 9.608, 10.814], [3.116, 9.301, 10.348], [5.621, 4.926, 12.002], [5.664, 2.043, 7.616], [4.088, 3.887, 6.676], [4.992, 8.235, 8.675], [2.036, 10.426, 10.9], [6.736, 4.058, 6.255], [1.163, 5.593, 10.642], [9.41, 3.754, 6.072], [3.491, 0.76, 22.28], [8.928, 0.734, 20.114], [2.079, 6.017, 22.765], [7.758, 4.354, 18.706], [4.939, 6.021, 20.408], [8.7, 2.518, 24.245], [8.701, 9.514, 24.246], [7.632, 6.042, 20.638], [0.964, 0.768, 22.48], [6.215, 4.269, 22.48], [0.642, 9.518, 24.292], [6.416, 6.021, 18.938], [9.995, 0.767, 23.872], [10.091, 2.385, 20.428], [2.342, 6.112, 20.532], [2.08, 9.517, 22.766], [3.438, 3.54, 15.527], [8.7, 6.019, 24.247], [10.173, 6.07, 20.408], [9.025, 4.265, 20.229], [4.892, 2.123, 19.81], [10.153, 9.584, 19.966], [10.148, 1.01, 18.265], [0.658, 9.77, 11.494], [6.405, 9.311, 18.82], [2.746, 1.208, 16.348], [8.743, 7.762, 22.288], [3.45, 9.515, 24.238], [8.743, 0.763, 22.289], [0.641, 2.518, 24.293], [0.868, 9.455, 18.111], [7.766, 7.776, 18.707], [1.049, 5.99, 18.874], [6.216, 0.77, 22.48], [3.49, 4.264, 22.282], [0.962, 4.267, 22.477], [4.743, 7.767, 23.867], [7.244, 2.565, 16.738], [7.331, 9.518, 22.773], [2.078, 2.518, 22.765], [6.786, 0.777, 14.967], [5.889, 2.518, 24.293], [7.466, 0.653, 18.554], [10.298, 7.592, 18.393], [7.56, 2.513, 20.524], [4.742, 0.766, 23.866], [9.995, 4.267, 23.871], [1.007, 2.554, 18.906], [5.327, 4.338, 18.384], [0.965, 7.766, 22.479], [6.216, 7.769, 22.482], [6.515, 2.668, 18.695], [4.743, 4.267, 23.866], [5.89, 6.017, 24.294], [9.287, 0.142, 14.27], [3.626, 7.814, 20.07], [2.293, 2.452, 20.574], [7.33, 2.518, 22.772], [3.448, 2.515, 24.236], [3.45, 6.018, 24.237], [0.643, 6.016, 24.292], [9.995, 7.766, 23.871], [4.843, 7.023, 15.412], [9.097, 7.816, 20.209], [3.492, 7.763, 22.28], [9.834, 2.649, 15.142], [2.396, 9.486, 20.673], [8.74, 4.266, 22.289], [7.33, 6.018, 22.774], [5.89, 9.52, 24.293], [3.492, 0.69, 20.203], [10.409, 4.217, 18.782], [7.628, 9.504, 20.627], [6.936, 6.508, 16.764], [4.185, 1.113, 14.446], [3.367, 5.632, 13.103], [5.151, 7.642, 18.666], [9.699, 9.359, 16.766], [9.232, 7.111, 16.424], [1.353, 2.512, 16.842], [1.54, 4.318, 15.459], [8.844, 0.892, 16.38], [3.819, 4.24, 20.022], [0.229, 5.669, 16.771], [10.249, 1.751, 13.44], [6.809, 9.72, 13.652], [8.549, 2.632, 12.569], [4.834, 9.71, 19.974], [2.335, 4.355, 18.477], [1.858, 9.972, 16.373], [2.242, 7.866, 18.565], [7.341, 8.24, 14.956], [2.352, 0.764, 18.501], [5.578, 2.51, 15.435], [7.79, 3.682, 10.294], [3.348, 7.435, 14.148]]}, "run_times": ["melt and quench of 2 cells with the learned potential PET-MAD, 64 runs (168 atoms): 2,161 to 6,933 s each on 4 vCPUs (AMD EPYC, Intel Xeon).", "r²SCAN relaxation, 127 runs (168 atoms): 713 to 6,654 s each on 16 vCPUs (AMD EPYC, Intel Xeon).", "HSE06 single point, 4 runs (168 atoms): 959 to 1,657 s each on 16 vCPUs (AMD EPYC, Intel Xeon).", "r²SCAN relaxation, with no result as it passed its time limit: 21,604 s on 16 vCPUs (Intel Xeon)."]}